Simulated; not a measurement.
{"formula": "ZnPuF6·3H2O", "space_group": "P-1", "property": "magnetic ground state among collinear orders", "method": {"name": "r²SCAN+U (U = 1 eV on Pu)", "program": "dft", "known_error": "Our tests don't give its error for the magnetic order of a compound of Np or Pu, and it can choose the wrong order, or give one to a crystal that really has none."}, "notes": ["The moments are spins alone, and a site's is that within a sphere whose radius is about 0.4 of its atom's shortest bond.", "The values with spin–orbit coupling rest on a further run, with no atom moved and the spins started along c. All the others leave it out. A small change in an actinide's spin doesn't show that the coupling matters little.", "The moments on plutonium are the spins alone, without the orbital moment, which opposes the spin and is usually as large or larger. The real moments on plutonium, and their order, may be quite different, or they may vanish."], "caution": "Some of these results are doubtful; see the notes after them.", "structure": {"cell": {"a": 6.932, "b": 6.938, "c": 7.882, "alpha": 87.34, "beta": 89.15, "gamma": 60.21}, "sites": [["Zn", "1a", 0, 0, 0], ["Zn", "1f", 0.5, 0, 0.5], ["Pu", "2i", 0.0141, 0.5077, 0.7498], ["O", "2i", 0.3085, 0.8533, 0.4311], ["O", "2i", 0.3381, 0.8603, 0.9271], ["O", "2i", 0.3688, 0.5126, 0.7395], ["H", "2i", 0.1887, 0.9512, 0.3515], ["H", "2i", 0.2493, 0.779, 0.5046], ["H", "2i", 0.3484, 0.9641, 0.8432], ["H", "2i", 0.3952, 0.616, 0.8013], ["H", "2i", 0.4749, 0.7948, 0.9937], ["H", "2i", 0.4936, 0.6105, 0.3014], ["F", "2i", 0.0286, 0.1514, 0.2041], ["F", "2i", 0.064, 0.6373, 0.4868], ["F", "2i", 0.0899, 0.7367, 0.1583], ["F", "2i", 0.203, 0.3601, 0.0047], ["F", "2i", 0.3102, 0.1638, 0.6988], ["F", "2i", 0.3339, 0.256, 0.3344]], "relaxed_in": "r²SCAN+U (U = 1 eV on Pu)", "starting_structure": "a calculated one from the Open Quantum Materials Database"}, "values": {"magnetic_order": "ferromagnetic", "kind_of_order_is_decided_in_this_method": false, "net_moment_μB_per_formula_unit": 4.0, "magnetisation_T": 0.28, "site_moments_μB": {"Pu": 3.56}, "with_spin_orbit": {"sizes_of_spin_moments_μB": {"Pu": 3.41}, "net_spin_moment_μB_per_formula_unit": 3.85}, "without_it_on_the_same_k_points": {"sizes_of_spin_moments_μB": {"Pu": 3.56}, "net_spin_moment_μB_per_formula_unit": 4.0}, "list_of_orders": [{"order": "spins opposed in none of the Pu–Pu pairs at 3.95 Å and all at 6.93 Å", "energy_meV_per_magnetic_atom": -0.4}, {"order": "spins opposed in none of the Pu–Pu pairs at 3.95 Å and half at 6.93 Å", "energy_meV_per_magnetic_atom": -0.3}, {"order": "spins opposed in all of the Pu–Pu pairs at 3.95 Å and none at 6.93 Å", "energy_meV_per_magnetic_atom": 0.0}, {"order": "parallel spins", "energy_meV_per_magnetic_atom": 0}]}, "ground_state": {"method": "r²SCAN+U", "program": "dft", "energy_above_hull_meV_per_atom": 0}, "notes_on_the_results": {"notes": ["By their coarse meshes of k-points, the list's energies can be several meV off.", "The lowest orders that were compared lie within 1 meV per magnetic atom of each other, so in this method the crystal would order only below about 10 K, if at all, unless other pairs of spins couple more strongly.", "The crystal's relaxation began in space group C2/c with 34 atoms in the primitive cell, and didn't keep that symmetry.", "The magnetic order is undecided, since the lowest states are too close to rank with confidence. One of them has opposed spins and no net moment, and the values are for another.", "This is the lowest state found from 16 collinear starts. The list's distances and energies, per Pu, are from rougher runs with fewer k-points, on the structure relaxed from parallel spins. With the full k-points, and relaxed only where that promised a gain, the best other state lies within 0.1 meV per Pu of it. In the rougher runs, an opposed order at 0.0 meV per Pu has a gap in r²SCAN+U that is 0.11 eV wider than parallel spins'. The list leaves out further states, from 0.0 up.", "The electrons with a U may settle in several states, and this is the lowest that a search found in this cell. The orbitals with a U have less symmetry than the starting structure, and the atoms were free to follow. An order of f orbitals can distort a crystal far more here than it really does. A run that starts from free atoms' orbitals, with high parallel spins, ends instead in another insulating state. That lies 8 meV per atom above the lowest state that a search of the orbitals finds, with both on a starting guess that a learned potential had relaxed and DFT hadn't."]}}